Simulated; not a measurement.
{"formula": "LiBaB9O15", "space_group": "R-3c", "property": "relaxed structure and ground state", "method": {"name": "r²SCAN", "program": "ABINIT 10.8.3", "in_general": "The crystal is relaxed with density functional theory in ABINIT, a plane-wave PAW code, using r²SCAN, a meta-GGA functional, with spin. DFT starts from a learned potential's guess (PET-MAD or PET-OMat) where that lies near the starting structure, and from the starting structure too where the guess goes far. A few collinear magnetic orders are tried wherever a moment survives, and the relaxation keeps the starting symmetry unless such an order lowers it. All this is at 0 K, for perfectly ordered crystals, without zero-point energy, spin–orbit coupling, a Hubbard U or long-range dispersion forces. ABINIT's PAW files are the JTH set, which was made with PBE.", "caveats": ["With this program's PAW files, the formation energies of some oxides, nitrides and fluorides lay 0.04 to 0.07 eV per atom from another program's in tests."]}, "values": {"volume_Å3_per_atom": 11.55, "density_g_per_cm3": 2.66, "formation_energy_eV_per_atom": -2.692, "band_gap_eV": 6.22, "least_direct_gap_eV": 6.22, "magnetic_order": "none"}, "structure": {"cell": {"a": 11.041, "c": 17.06}, "sites": [["Li", "6a", 0, 0, 0.25], ["Ba", "6b", 0, 0, 0], ["B", "18e", 0.4306, 0, 0.25], ["B", "36f", 0.0654, 0.2688, 0.1888], ["O", "18e", 0.1726, 0, 0.25], ["O", "36f", 0.0159, 0.2688, 0.9723], ["O", "36f", 0.1053, 0.5514, 0.7937]], "relaxed_in": "r²SCAN", "starting_structure": "a measured one from the Crystallography Open Database", "before_relaxation": {"space_group": "R-3c", "cell": {"a": 10.964, "c": 17.033}, "sites": [["Li", "6a", 0, 0, 0.25], ["Ba", "6b", 0, 0, 0], ["B", "18e", 0.4306, 0, 0.25], ["B", "36f", 0.0646, 0.268, 0.1887], ["O", "18e", 0.1716, 0, 0.25], ["O", "36f", 0.016, 0.2688, 0.9725], ["O", "36f", 0.1067, 0.5514, 0.7933]]}}, "measured": ["The calculation began from the structure of COD 4336051 (Wu et al., Inorganic Chemistry, 2013, doi:10.1021/ic4015465)."], "notes_on_the_results": {"notes": ["Relaxed LiBaB₉O₁₅: space group R-3c, 52 atoms in the primitive cell, 11.55 Å³ per atom, 2.66 g/cm³", "Neighbours: Li has 3 O at 1.91 Å [LiO₃ trigonal plane]. Ba has 12 O (6 at 2.92 and 6 at 3.07 Å). B1 has 4 O (2 at 1.46 and 2 at 1.48 Å). B2 has 3 O (2 at 1.35 and 1 at 1.40 Å). O1 has 2 B at 1.40 Å (120° apart) and 1 Li at 1.91 Å. O2 and O3 have 2 B at 1.35 to 1.48 Å (119 to 122° apart) and 1 Ba at 2.92 to 3.07 Å.", "Formation energy: −2.692 eV per atom, from bcc Li (space group Im-3m), bcc Ba (space group Im-3m), α-rhombohedral B (space group R-3m) and O₂ molecules.", "Magnetism: no moments survive from a start with parallel spins.", "Band gap (r²SCAN): 6.22 eV, direct, at Γ."]}, "run_times": {"this_calculation": ["The learned potential PET-MAD, first guess at the structure, which DFT may not use (52 atoms): 15 s on 4 vCPUs (AMD EPYC).", "ABINIT, r²SCAN single point, 2 runs (52 atoms): 15 min (3×3×3 k-mesh, spin-polarised, light settings) and 16 min (50 k-points) on 16 vCPUs.", "The learned potential PET-OMat, finite-difference Hessian to precondition DFT's relaxation (52 atoms): 12 s on 4 vCPUs (AMD EPYC).", "ABINIT, r²SCAN relaxation (52 atoms, 3×3×3 k-mesh, 3 steps): 24 min on 16 vCPUs (Intel Xeon).", "ABINIT, r²SCAN single point with band energies (52 atoms, 3×3×3 k-mesh, bands at 30 k-points): 17 min on 16 vCPUs (AMD EPYC).", "Together these used 19 vCPU-hours."]}}